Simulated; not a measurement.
{"formula": "KFe(NO3)(PO4)", "space_group": "P-1", "property": "altermagnetism and spin splitting", "method": {"name": "r²SCAN+U (U = 2.5 eV on Fe)", "program": "dft", "known_error": "Its classing of a given order agreed with a second analysis for all 137 antiferromagnets in our tests, so it is as sure as the calculated order and structure."}, "notes": ["In the calculated order, spins are opposed in all of the Fe–Fe pairs at 4.42 Å and in none at 4.60 Å. The real crystal's pattern can be another.", "The remaining notes are on the crystal's structure and ground state.", "In our tests on oxides, the gap in r²SCAN with a U missed measured ones by 0.5 eV on average, and was about as often too wide as too narrow.", "r²SCAN+U can choose the wrong magnetic order, or give one to a crystal that really has none."], "structure": {"cell": {"a": 5.078, "b": 6.217, "c": 9.527, "alpha": 86.36, "beta": 80.12, "gamma": 88.79}, "sites": [["K", "2i", 0.1065, 0.3128, 0.3043], ["Fe", "2i", 0.2488, 0.2481, 0.8661], ["P", "2i", 0.3131, 0.742, 0.9326], ["N", "2i", 0.4485, 0.247, 0.5921], ["O", "2i", 0.1246, 0.6857, 0.0739], ["O", "2i", 0.1995, 0.2751, 0.6337], ["O", "2i", 0.2081, 0.9395, 0.8532], ["O", "2i", 0.3318, 0.5576, 0.8311], ["O", "2i", 0.4041, 0.2172, 0.0372], ["O", "2i", 0.4097, 0.7821, 0.3115], ["O", "2i", 0.4552, 0.7513, 0.5352]], "relaxed_in": "r²SCAN+U (U = 2.5 eV on Fe)", "starting_structure": "a calculated one from the Open Quantum Materials Database"}, "values": {"is_altermagnet": false, "largest_spin_moment_within_a_sphere_μB": 3.97}, "ground_state": {"method": "r²SCAN+U", "program": "dft", "energy_above_hull_meV_per_atom": 0, "magnetic_order": "antiferromagnetic"}, "notes_on_the_results": {"notes": ["It isn't an altermagnet, since a translation takes one spin's atoms to the other's, which makes the two spins' bands the same at every k-point. None of the orders that were searched is one."]}}